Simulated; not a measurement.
{"material": "amorphous La₀.₆Si₀.₄O₁.₀₃N₀.₄₄ on GaN", "family": "amorphous insulators on GaN and silicon carbide", "design": {"channel": "GaN", "host": "La", "guest": "Si", "share": 0.4, "nitrogen": 0.3}, "what": "one periodic stack of amorphous La₀.₆Si₀.₄O₁.₀₃N₀.₄₄ and GaN(0001), with two interfaces", "formula": "Ga120La27H18N143O51Si18", "method": "Quenched from the melt with the learned potential PET-MAD, and partly relaxed in r²SCAN with the channel's inner planes held. The barriers use this stack's line-up, HSE06 edges for the channel, and dielectric-dependent PBE0 edges for the vibrating glass. The channel is two mirrored halves, whose backs are capped with hydrogen and face each other across a gap.", "check_against_measurements": {"summary": "Barriers for holes were compared with 18 photoemission values from three groups, mostly of simple oxides on GaN. A change of insulator within one group's values was 0.63 eV off, against 1.03 eV for predicting no change, but among the metal oxides alone it was hardly better than predicting no change. Barriers for electrons failed the same check (1.6 eV off, no better than no change), and oxynitrides, the interface's own dipole and the other properties are unchecked.", "properties": {"barrier for holes": {"bar": "missed, with an error in a change of 0.63 eV, where 0.5 was allowed and predicting no change gives 1.03", "least_change_taken_as_resolved": "0.65 eV"}}, "failed": {"barrier for electrons": "an error in a change of 1.63 eV, against a bar of 0.50 and 1.60 for predicting no change"}}, "known_limit": "Against 12 measured cases on GaN and SiC, ten of this method's conduction edges were within about 0.8 eV, as often high as low. MgO's was about 3 eV too low, and that of an oxide of Al and Ti 1.5 eV too high. So a change in the barrier for electrons between insulators was no better than predicting none.", "caveats": ["By our own rule, a cell is partly crystallised if its cations' strongest Bragg peak is over half a perfect crystal's. Glassy ones have 0.15 to 0.4 of it, and some lie between.", "The hybrid's gaps of these glasses can miss those of real films by about 2 eV either way. Silica's is 9.9 eV against a measured 8.9 (Afanas'ev and Stesmans, 2000), and MgO's barriers on GaN are 2.3 eV for holes and 0.1 for electrons, against a measured 1.2 and 2.8 (Supardan and colleagues, 2019)."], "against_photoemission": "This very pair wasn't compared. In the check's La₂O₃ on GaN, the barrier for holes is 0.97 eV below one group's measured value. Nitrogen moves the valence edge, and this design may miss by another amount.", "quench_ps": 13.8, "partly_crystallised": false, "strongest_bragg_peak_of_the_cations": 0.188, "barriers_ev": {"electrons": 1.344, "holes": -0.087}, "r2scan_gap_at_one_k_point_ev": 1.327, "largest_force_left_ev_angstrom": 0.142, "structure_from_learned_potential": {"lattice_angstrom": [[9.567, 5.524, 0.0], [-9.567, 5.524, 0.0], [0.0, 0.0, 48.037]], "sites_fractional": [["Ga", 0.0029, 0.5102, 0.5876], ["Ga", 0.161, 0.8388, 0.5834], ["Ga", 0.9989, 0.008, 0.5811], ["Ga", 0.1703, 0.3352, 0.5838], ["Ga", 0.3418, 0.6668, 0.5841], ["Ga", 0.3361, 0.1636, 0.5817], ["Ga", 0.4977, 0.4939, 0.5848], ["Ga", 0.6789, 0.8242, 0.5834], ["Ga", 0.4962, 0.9894, 0.5865], ["Ga", 0.6635, 0.3302, 0.5872], ["Ga", 0.8207, 0.677, 0.5857], ["Ga", 0.8296, 0.1665, 0.5766], ["N", 0.1714, 0.6713, 0.5725], ["N", 0.3324, 0.9953, 0.5698], ["N", 0.1702, 0.1695, 0.5701], ["N", 0.3326, 0.4978, 0.5707], ["N", 0.5103, 0.8324, 0.5716], ["N", 0.5017, 0.332, 0.5704], ["N", 0.6551, 0.654, 0.5676], ["N", 0.8302, 0.0001, 0.5688], ["N", 0.6613, 0.1629, 0.5706], ["N", 0.832, 0.5064, 0.5744], ["N", 0.9938, 0.8365, 0.5703], ["N", 0.0001, 0.3373, 0.5727], ["Ga", 0.1676, 0.6674, 0.5309], ["Ga", 0.3334, 0.999, 0.5298], ["Ga", 0.168, 0.1674, 0.5294], ["Ga", 0.3347, 0.5004, 0.53], ["Ga", 0.5018, 0.8339, 0.5306], ["Ga", 0.5012, 0.3344, 0.5301], ["Ga", 0.6652, 0.6646, 0.5286], ["Ga", 0.8321, 0.9982, 0.5282], ["Ga", 0.6631, 0.1661, 0.5297], ["Ga", 0.8324, 0.5009, 0.5319], ["Ga", 0.9989, 0.8326, 0.5297], ["Ga", 0.0021, 0.3362, 0.5299], ["N", 0.0, 0.5, 0.5167], ["N", 0.1667, 0.8333, 0.5167], ["N", 0.0, 0.0, 0.5167], ["N", 0.1667, 0.3333, 0.5167], ["N", 0.3333, 0.6667, 0.5167], ["N", 0.3333, 0.1667, 0.5167], ["N", 0.5, 0.5, 0.5167], ["N", 0.6667, 0.8333, 0.5167], ["N", 0.5, 0.0, 0.5167], ["N", 0.6667, 0.3333, 0.5167], ["N", 0.8333, 0.6667, 0.5167], ["N", 0.8333, 0.1667, 0.5167], ["Ga", 0.0, 0.5, 0.476], ["Ga", 0.1667, 0.8333, 0.476], ["Ga", 0.0, 0.0, 0.476], ["Ga", 0.1667, 0.3333, 0.476], ["Ga", 0.3333, 0.6667, 0.476], ["Ga", 0.3333, 0.1667, 0.476], ["Ga", 0.5, 0.5, 0.476], ["Ga", 0.6667, 0.8333, 0.476], ["Ga", 0.5, 0.0, 0.476], ["Ga", 0.6667, 0.3333, 0.476], ["Ga", 0.8333, 0.6667, 0.476], ["Ga", 0.8333, 0.1667, 0.476], ["N", 0.1667, 0.6667, 0.4626], ["N", 0.3333, 1.0, 0.4626], ["N", 0.1667, 0.1667, 0.4626], ["N", 0.3333, 0.5, 0.4626], ["N", 0.5, 0.8333, 0.4626], ["N", 0.5, 0.3333, 0.4626], ["N", 0.6667, 0.6667, 0.4626], ["N", 0.8333, 1.0, 0.4626], ["N", 0.6667, 0.1667, 0.4626], ["N", 0.8333, 0.5, 0.4626], ["N", 0.0, 0.8333, 0.4626], ["N", 1.0, 0.3333, 0.4626], ["Ga", 0.1667, 0.6667, 0.4219], ["Ga", 0.3333, 1.0, 0.4219], ["Ga", 0.1667, 0.1667, 0.4219], ["Ga", 0.3333, 0.5, 0.4219], ["Ga", 0.5, 0.8333, 0.4219], ["Ga", 0.5, 0.3333, 0.4219], ["Ga", 0.6667, 0.6667, 0.4219], ["Ga", 0.8333, 1.0, 0.4219], ["Ga", 0.6667, 0.1667, 0.4219], ["Ga", 0.8333, 0.5, 0.4219], ["Ga", 0.0, 0.8333, 0.4219], ["Ga", 1.0, 0.3333, 0.4219], ["N", 0.0, 0.5, 0.4086], ["N", 0.1667, 0.8333, 0.4086], ["N", 0.0, 0.0, 0.4086], ["N", 0.1667, 0.3333, 0.4086], ["N", 0.3333, 0.6667, 0.4086], ["N", 0.3333, 0.1667, 0.4086], ["N", 0.5, 0.5, 0.4086], ["N", 0.6667, 0.8333, 0.4086], ["N", 0.5, 0.0, 0.4086], ["N", 0.6667, 0.3333, 0.4086], ["N", 0.8333, 0.6667, 0.4086], ["N", 0.8333, 0.1667, 0.4086], ["Ga", 0.0, 0.5, 0.3678], ["Ga", 0.1667, 0.8333, 0.3678], ["Ga", 0.0, 0.0, 0.3678], ["Ga", 0.1667, 0.3333, 0.3678], ["Ga", 0.3333, 0.6667, 0.3678], ["Ga", 0.3333, 0.1667, 0.3678], ["Ga", 0.5, 0.5, 0.3678], ["Ga", 0.6667, 0.8333, 0.3678], ["Ga", 0.5, 0.0, 0.3678], ["Ga", 0.6667, 0.3333, 0.3678], ["Ga", 0.8333, 0.6667, 0.3678], ["Ga", 0.8333, 0.1667, 0.3678], ["N", 0.1667, 0.6667, 0.3545], ["N", 0.3333, 1.0, 0.3545], ["N", 0.1667, 0.1667, 0.3545], ["N", 0.3333, 0.5, 0.3545], ["N", 0.5, 0.8333, 0.3545], ["N", 0.5, 0.3333, 0.3545], ["N", 0.6667, 0.6667, 0.3545], ["N", 0.8333, 1.0, 0.3545], ["N", 0.6667, 0.1667, 0.3545], ["N", 0.8333, 0.5, 0.3545], ["N", 0.0, 0.8333, 0.3545], ["N", 1.0, 0.3333, 0.3545], ["H", 0.3333, 1.0, 0.3333], ["H", 0.1667, 0.1667, 0.3333], ["H", 0.3333, 0.5, 0.3333], ["H", 0.5, 0.8333, 0.3333], ["H", 0.6667, 0.6667, 0.3333], ["H", 0.6667, 0.1667, 0.3333], ["H", 0.8333, 0.5, 0.3333], ["H", 0.0, 0.8333, 0.3333], ["H", 1.0, 0.3333, 0.3333], ["Ga", 0.0057, 0.4991, 0.0016], ["Ga", 0.1726, 0.8294, 0.0023], ["Ga", 0.0037, 0.999, 0.0088], ["Ga", 0.1768, 0.3357, 0.998], ["Ga", 0.3422, 0.6671, 0.0007], ["Ga", 0.3288, 0.1549, 0.9989], ["Ga", 0.5065, 0.5031, 0.0026], ["Ga", 0.6672, 0.8306, 0.0001], ["Ga", 0.5044, 0.9999, 0.0003], ["Ga", 0.6705, 0.3374, 0.9963], ["Ga", 0.838, 0.6739, 0.9988], ["Ga", 0.8438, 0.1678, 0.9976], ["N", 0.1722, 0.6635, 0.0147], ["N", 0.336, 0.9975, 0.0142], ["N", 0.1703, 0.1677, 0.0137], ["N", 0.3376, 0.4994, 0.0138], ["N", 0.5049, 0.8335, 0.0148], ["N", 0.4983, 0.3275, 0.0115], ["N", 0.6722, 0.6686, 0.015], ["N", 0.835, 0.9988, 0.013], ["N", 0.6765, 0.1721, 0.0114], ["N", 0.838, 0.504, 0.0115], ["N", 0.0071, 0.8332, 0.0143], ["N", 0.0074, 0.3322, 0.0125], ["Ga", 0.1678, 0.6659, 0.0548], ["Ga", 0.3343, 0.0001, 0.0545], ["Ga", 0.1699, 0.1697, 0.0549], ["Ga", 0.3336, 0.5003, 0.0543], ["Ga", 0.5002, 0.8332, 0.0545], ["Ga", 0.5004, 0.3321, 0.0533], ["Ga", 0.6675, 0.6675, 0.0548], ["Ga", 0.8307, 0.9999, 0.0547], ["Ga", 0.6683, 0.1681, 0.0528], ["Ga", 0.8331, 0.5, 0.0532], ["Ga", 0.0003, 0.8306, 0.0554], ["Ga", 0.0009, 0.3326, 0.0536], ["N", 0.0, 0.5, 0.0674], ["N", 0.1667, 0.8333, 0.0674], ["N", 0.0, 0.0, 0.0674], ["N", 0.1667, 0.3333, 0.0674], ["N", 0.3333, 0.6667, 0.0674], ["N", 0.3333, 0.1667, 0.0674], ["N", 0.5, 0.5, 0.0674], ["N", 0.6667, 0.8333, 0.0674], ["N", 0.5, 0.0, 0.0674], ["N", 0.6667, 0.3333, 0.0674], ["N", 0.8333, 0.6667, 0.0674], ["N", 0.8333, 0.1667, 0.0674], ["Ga", 0.0, 0.5, 0.1081], ["Ga", 0.1667, 0.8333, 0.1081], ["Ga", 0.0, 0.0, 0.1081], ["Ga", 0.1667, 0.3333, 0.1081], ["Ga", 0.3333, 0.6667, 0.1081], ["Ga", 0.3333, 0.1667, 0.1081], ["Ga", 0.5, 0.5, 0.1081], ["Ga", 0.6667, 0.8333, 0.1081], ["Ga", 0.5, 0.0, 0.1081], ["Ga", 0.6667, 0.3333, 0.1081], ["Ga", 0.8333, 0.6667, 0.1081], ["Ga", 0.8333, 0.1667, 0.1081], ["N", 0.1667, 0.6667, 0.1215], ["N", 0.3333, 1.0, 0.1215], ["N", 0.1667, 0.1667, 0.1215], ["N", 0.3333, 0.5, 0.1215], ["N", 0.5, 0.8333, 0.1215], ["N", 0.5, 0.3333, 0.1215], ["N", 0.6667, 0.6667, 0.1215], ["N", 0.8333, 1.0, 0.1215], ["N", 0.6667, 0.1667, 0.1215], ["N", 0.8333, 0.5, 0.1215], ["N", 0.0, 0.8333, 0.1215], ["N", 1.0, 0.3333, 0.1215], ["Ga", 0.1667, 0.6667, 0.1622], ["Ga", 0.3333, 1.0, 0.1622], ["Ga", 0.1667, 0.1667, 0.1622], ["Ga", 0.3333, 0.5, 0.1622], ["Ga", 0.5, 0.8333, 0.1622], ["Ga", 0.5, 0.3333, 0.1622], ["Ga", 0.6667, 0.6667, 0.1622], ["Ga", 0.8333, 1.0, 0.1622], ["Ga", 0.6667, 0.1667, 0.1622], ["Ga", 0.8333, 0.5, 0.1622], ["Ga", 0.0, 0.8333, 0.1622], ["Ga", 1.0, 0.3333, 0.1622], ["N", 0.0, 0.5, 0.1755], ["N", 0.1667, 0.8333, 0.1755], ["N", 0.0, 0.0, 0.1755], ["N", 0.1667, 0.3333, 0.1755], ["N", 0.3333, 0.6667, 0.1755], ["N", 0.3333, 0.1667, 0.1755], ["N", 0.5, 0.5, 0.1755], ["N", 0.6667, 0.8333, 0.1755], ["N", 0.5, 0.0, 0.1755], ["N", 0.6667, 0.3333, 0.1755], ["N", 0.8333, 0.6667, 0.1755], ["N", 0.8333, 0.1667, 0.1755], ["Ga", 0.0, 0.5, 0.2163], ["Ga", 0.1667, 0.8333, 0.2163], ["Ga", 0.0, 0.0, 0.2163], ["Ga", 0.1667, 0.3333, 0.2163], ["Ga", 0.3333, 0.6667, 0.2163], ["Ga", 0.3333, 0.1667, 0.2163], ["Ga", 0.5, 0.5, 0.2163], ["Ga", 0.6667, 0.8333, 0.2163], ["Ga", 0.5, 0.0, 0.2163], ["Ga", 0.6667, 0.3333, 0.2163], ["Ga", 0.8333, 0.6667, 0.2163], ["Ga", 0.8333, 0.1667, 0.2163], ["N", 0.1667, 0.6667, 0.2296], ["N", 0.3333, 1.0, 0.2296], ["N", 0.1667, 0.1667, 0.2296], ["N", 0.3333, 0.5, 0.2296], ["N", 0.5, 0.8333, 0.2296], ["N", 0.5, 0.3333, 0.2296], ["N", 0.6667, 0.6667, 0.2296], ["N", 0.8333, 1.0, 0.2296], ["N", 0.6667, 0.1667, 0.2296], ["N", 0.8333, 0.5, 0.2296], ["N", 0.0, 0.8333, 0.2296], ["N", 1.0, 0.3333, 0.2296], ["H", 0.3333, 1.0, 0.2508], ["H", 0.1667, 0.1667, 0.2508], ["H", 0.3333, 0.5, 0.2508], ["H", 0.5, 0.8333, 0.2508], ["H", 0.6667, 0.6667, 0.2508], ["H", 0.6667, 0.1667, 0.2508], ["H", 0.8333, 0.5, 0.2508], ["H", 0.0, 0.8333, 0.2508], ["H", 1.0, 0.3333, 0.2508], ["O", 0.4697, 0.1631, 0.9128], ["La", 0.9614, 0.8785, 0.6468], ["La", 0.8142, 0.3439, 0.8619], ["Si", 0.5056, 0.1353, 0.8802], ["La", 0.2431, 0.7546, 0.6435], ["O", 0.4962, 0.4908, 0.6238], ["O", 0.3548, 0.0096, 0.8671], ["N", 0.8089, 0.9963, 0.8998], ["Si", 0.6363, 0.9385, 0.8892], ["O", 0.6579, 0.214, 0.7588], ["O", 0.454, 0.1505, 0.6661], ["La", 0.5679, 0.7032, 0.6461], ["O", 0.8719, 0.3704, 0.9119], ["O", 0.1402, 0.196, 0.904], ["Si", 0.1403, 0.9049, 0.7057], ["La", 0.6811, 0.1636, 0.934], ["La", 0.6297, 0.5548, 0.8693], ["O", 0.356, 0.1588, 0.62], ["O", 0.1821, 0.3238, 0.623], ["Si", 0.7417, 0.5217, 0.8007], ["O", 0.9476, 0.5419, 0.6927], ["N", 0.3647, 0.4047, 0.7796], ["O", 0.2877, 0.111, 0.9612], ["N", 0.3441, 0.684, 0.9601], ["N", 0.0071, 0.9666, 0.7791], ["La", 0.813, 0.421, 0.7355], ["N", 0.9721, 0.8439, 0.7006], ["O", 0.6752, 0.6404, 0.9175], ["N", 0.4009, 0.4328, 0.8934], ["O", 0.1216, 0.8416, 0.6215], ["N", 0.5876, 0.4889, 0.8185], ["Si", 0.5178, 0.0883, 0.7736], ["N", 0.6427, 0.2829, 0.6252], ["La", 0.5648, 0.8192, 0.7535], ["N", 0.6335, 0.093, 0.8818], ["N", 0.8048, 0.4178, 0.8104], ["O", 0.0895, 0.5941, 0.7386], ["O", 0.555, 0.0588, 0.8049], ["Si", 0.1851, 0.6612, 0.9521], ["Si", 0.8222, 0.8409, 0.7082], ["La", 0.0531, 0.3371, 0.9284], ["O", 0.8509, 0.9697, 0.7309], ["Si", 0.4873, 0.1349, 0.6333], ["La", 0.8345, 0.2322, 0.7967], ["La", 0.2195, 0.1761, 0.7574], ["N", 0.766, 0.7717, 0.6163], ["O", 0.0977, 0.4301, 0.8145], ["N", 0.4972, 0.9797, 0.9622], ["O", 0.7598, 0.9833, 0.7802], ["Si", 0.4674, 0.5246, 0.8044], ["N", 0.6442, 0.8146, 0.9598], ["O", 0.7934, 0.2432, 0.7022], ["Si", 0.2452, 0.3134, 0.8796], ["Si", 0.6673, 0.6745, 0.9505], ["O", 0.5994, 0.3582, 0.7137], ["O", 0.209, 0.3359, 0.9605], ["O", 0.9382, 0.2324, 0.6521], ["La", 0.3666, 0.3124, 0.6551], ["O", 0.2398, 0.6563, 0.8506], ["O", 0.8682, 0.5909, 0.8764], ["O", 0.1662, 0.6636, 0.9183], ["O", 0.1912, 0.5521, 0.69], ["La", 0.9247, 0.9574, 0.9327], ["Si", 0.9863, 0.853, 0.8057], ["La", 0.2856, 0.9535, 0.9281], ["La", 0.1951, 0.482, 0.7703], ["O", 0.1322, 0.846, 0.8086], ["N", 0.255, 0.0496, 0.7209], ["O", 0.3906, 0.1245, 0.7782], ["O", 0.1531, 0.7837, 0.964], ["O", 0.4199, 0.5278, 0.6813], ["N", 0.5714, 0.8012, 0.8653], ["Si", 0.2003, 0.4945, 0.841], ["La", 0.9638, 0.1881, 0.7032], ["O", 0.8796, 0.1659, 0.9592], ["O", 0.7738, 0.8772, 0.6786], ["N", 0.1507, 0.3953, 0.8706], ["N", 0.0048, 0.2065, 0.7586], ["O", 0.9715, 0.895, 0.8381], ["Si", 0.0496, 0.1965, 0.6386], ["La", 0.8414, 0.3776, 0.6547], ["O", 0.8577, 0.6931, 0.8024], ["O", 0.6709, 0.3498, 0.9579], ["N", 0.8326, 0.7189, 0.9612], ["N", 0.5741, 0.2946, 0.8638], ["La", 0.5081, 0.1172, 0.7102], ["N", 0.4611, 0.9742, 0.6253], ["Si", 0.9073, 0.0296, 0.7649], ["O", 0.221, 0.3522, 0.7156], ["La", 0.0883, 0.7879, 0.8624], ["O", 0.3816, 0.6096, 0.7306], ["O", 0.0477, 0.5144, 0.9624], ["O", 0.6913, 0.71, 0.7229], ["La", 0.9667, 0.0836, 0.8598], ["O", 0.3724, 0.6729, 0.6224], ["La", 0.4114, 0.3286, 0.9371], ["Si", 0.1051, 0.6254, 0.7048], ["O", 0.5422, 0.6854, 0.7921], ["N", 0.1992, 0.7968, 0.6958], ["O", 0.981, 0.0617, 0.618], ["La", 0.3703, 0.6446, 0.8939], ["O", 0.021, 0.5308, 0.6259], ["N", 0.5079, 0.8636, 0.9153], ["O", 0.0518, 0.8622, 0.9069], ["O", 0.3647, 0.5326, 0.8302], ["La", 0.5345, 0.4905, 0.7385], ["La", 0.4193, 0.2158, 0.8274], ["La", 0.4706, 0.824, 0.8257], ["O", 0.7077, 0.5089, 0.7663], ["La", 0.2211, 0.8319, 0.7649], ["O", 0.5357, 0.5323, 0.9641], ["La", 0.886, 0.5845, 0.9261], ["Si", 0.5029, 0.8375, 0.9501], ["N", 0.4593, 0.9563, 0.7499], ["Si", 0.3038, 0.5118, 0.7038], ["O", 0.2378, 0.2163, 0.853], ["O", 0.313, 0.7156, 0.7842], ["O", 0.8532, 0.1732, 0.8393], ["O", 0.1085, 0.1457, 0.6648]]}, "structure_after_r2scan": {"lattice_angstrom": [[9.567, 5.524, 0.0], [-9.567, 5.524, 0.0], [0.0, 0.0, 48.037]], "sites_fractional": [["Ga", 0.0024, 0.5113, 0.5874], ["Ga", 0.1577, 0.8394, 0.5836], ["Ga", 0.998, 0.0072, 0.5818], ["Ga", 0.1686, 0.3344, 0.5844], ["Ga", 0.339, 0.6674, 0.5842], ["Ga", 0.335, 0.1643, 0.5819], ["Ga", 0.4964, 0.4939, 0.5852], ["Ga", 0.6773, 0.8239, 0.584], ["Ga", 0.4946, 0.9894, 0.5862], ["Ga", 0.6624, 0.3299, 0.5875], ["Ga", 0.8189, 0.6768, 0.5861], ["Ga", 0.8283, 0.166, 0.5773], ["N", 0.1702, 0.6731, 0.5721], ["N", 0.33, 0.9955, 0.5697], ["N", 0.1685, 0.1691, 0.5702], ["N", 0.331, 0.4978, 0.571], ["N", 0.509, 0.832, 0.5715], ["N", 0.5008, 0.3326, 0.5705], ["N", 0.6538, 0.6543, 0.5678], ["N", 0.8296, 0.9998, 0.5691], ["N", 0.6606, 0.1631, 0.5706], ["N", 0.8307, 0.506, 0.5742], ["N", 0.9909, 0.8361, 0.5702], ["N", 0.9991, 0.3371, 0.5726], ["Ga", 0.1676, 0.6679, 0.5309], ["Ga", 0.333, 0.9991, 0.5299], ["Ga", 0.1677, 0.1673, 0.5297], ["Ga", 0.3345, 0.5003, 0.5304], ["Ga", 0.5019, 0.8338, 0.5308], ["Ga", 0.5012, 0.3346, 0.5304], ["Ga", 0.6651, 0.6645, 0.5289], ["Ga", 0.832, 0.9982, 0.5287], ["Ga", 0.6632, 0.1662, 0.5299], ["Ga", 0.8321, 0.5011, 0.5321], ["Ga", 0.9984, 0.8327, 0.5299], ["Ga", 0.0019, 0.3362, 0.5302], ["N", 0.0, 0.5, 0.5167], ["N", 0.1667, 0.8333, 0.5167], ["N", 0.0, 0.0, 0.5167], ["N", 0.1667, 0.3333, 0.5167], ["N", 0.3333, 0.6667, 0.5167], ["N", 0.3333, 0.1667, 0.5167], ["N", 0.5, 0.5, 0.5167], ["N", 0.6667, 0.8333, 0.5167], ["N", 0.5, 0.0, 0.5167], ["N", 0.6667, 0.3333, 0.5167], ["N", 0.8333, 0.6667, 0.5167], ["N", 0.8333, 0.1667, 0.5167], ["Ga", 0.0, 0.5, 0.476], ["Ga", 0.1667, 0.8333, 0.476], ["Ga", 0.0, 0.0, 0.476], ["Ga", 0.1667, 0.3333, 0.476], ["Ga", 0.3333, 0.6667, 0.476], ["Ga", 0.3333, 0.1667, 0.476], ["Ga", 0.5, 0.5, 0.476], ["Ga", 0.6667, 0.8333, 0.476], ["Ga", 0.5, 0.0, 0.476], ["Ga", 0.6667, 0.3333, 0.476], ["Ga", 0.8333, 0.6667, 0.476], ["Ga", 0.8333, 0.1667, 0.476], ["N", 0.1667, 0.6667, 0.4626], ["N", 0.3333, 1.0, 0.4626], ["N", 0.1667, 0.1667, 0.4626], ["N", 0.3333, 0.5, 0.4626], ["N", 0.5, 0.8333, 0.4626], ["N", 0.5, 0.3333, 0.4626], ["N", 0.6667, 0.6667, 0.4626], ["N", 0.8333, 1.0, 0.4626], ["N", 0.6667, 0.1667, 0.4626], ["N", 0.8333, 0.5, 0.4626], ["N", 0.0, 0.8333, 0.4626], ["N", 1.0, 0.3333, 0.4626], ["Ga", 0.1667, 0.6667, 0.4219], ["Ga", 0.3333, 1.0, 0.4219], ["Ga", 0.1667, 0.1667, 0.4219], ["Ga", 0.3333, 0.5, 0.4219], ["Ga", 0.5, 0.8333, 0.4219], ["Ga", 0.5, 0.3333, 0.4219], ["Ga", 0.6667, 0.6667, 0.4219], ["Ga", 0.8333, 1.0, 0.4219], ["Ga", 0.6667, 0.1667, 0.4219], ["Ga", 0.8333, 0.5, 0.4219], ["Ga", 0.0, 0.8333, 0.4219], ["Ga", 1.0, 0.3333, 0.4219], ["N", 0.0, 0.5, 0.4086], ["N", 0.1667, 0.8333, 0.4086], ["N", 0.0, 0.0, 0.4086], ["N", 0.1667, 0.3333, 0.4086], ["N", 0.3333, 0.6667, 0.4086], ["N", 0.3333, 0.1667, 0.4086], ["N", 0.5, 0.5, 0.4086], ["N", 0.6667, 0.8333, 0.4086], ["N", 0.5, 0.0, 0.4086], ["N", 0.6667, 0.3333, 0.4086], ["N", 0.8333, 0.6667, 0.4086], ["N", 0.8333, 0.1667, 0.4086], ["Ga", 0.0, 0.5, 0.3678], ["Ga", 0.1667, 0.8333, 0.3678], ["Ga", 0.0, 0.0, 0.3678], ["Ga", 0.1667, 0.3333, 0.3678], ["Ga", 0.3333, 0.6667, 0.3678], ["Ga", 0.3333, 0.1667, 0.3678], ["Ga", 0.5, 0.5, 0.3678], ["Ga", 0.6667, 0.8333, 0.3678], ["Ga", 0.5, 0.0, 0.3678], ["Ga", 0.6667, 0.3333, 0.3678], ["Ga", 0.8333, 0.6667, 0.3678], ["Ga", 0.8333, 0.1667, 0.3678], ["N", 0.1667, 0.6667, 0.3545], ["N", 0.3333, 1.0, 0.3545], ["N", 0.1667, 0.1667, 0.3545], ["N", 0.3333, 0.5, 0.3545], ["N", 0.5, 0.8333, 0.3545], ["N", 0.5, 0.3333, 0.3545], ["N", 0.6667, 0.6667, 0.3545], ["N", 0.8333, 1.0, 0.3545], ["N", 0.6667, 0.1667, 0.3545], ["N", 0.8333, 0.5, 0.3545], ["N", 0.0, 0.8333, 0.3545], ["N", 1.0, 0.3333, 0.3545], ["H", 0.3333, 1.0, 0.3333], ["H", 0.1667, 0.1667, 0.3333], ["H", 0.3333, 0.5, 0.3333], ["H", 0.5, 0.8333, 0.3333], ["H", 0.6667, 0.6667, 0.3333], ["H", 0.6667, 0.1667, 0.3333], ["H", 0.8333, 0.5, 0.3333], ["H", 0.0, 0.8333, 0.3333], ["H", 1.0, 0.3333, 0.3333], ["Ga", 0.0046, 0.5006, 0.0014], ["Ga", 0.1715, 0.8305, 0.0022], ["Ga", 0.0038, 0.0002, 0.0076], ["Ga", 0.1742, 0.3366, 0.9976], ["Ga", 0.3408, 0.6682, 0.0001], ["Ga", 0.3291, 0.1583, 0.9981], ["Ga", 0.5045, 0.5017, 0.0021], ["Ga", 0.6645, 0.8299, 0.9991], ["Ga", 0.5028, 0.9997, 0.9997], ["Ga", 0.673, 0.3404, 0.997], ["Ga", 0.8356, 0.674, 0.9986], ["Ga", 0.8424, 0.1686, 0.9973], ["N", 0.1719, 0.6649, 0.0147], ["N", 0.3351, 0.9995, 0.0138], ["N", 0.1697, 0.1695, 0.0135], ["N", 0.3364, 0.5001, 0.0134], ["N", 0.504, 0.8337, 0.0146], ["N", 0.4991, 0.3287, 0.0117], ["N", 0.6693, 0.6684, 0.0148], ["N", 0.8339, 0.9984, 0.0125], ["N", 0.6754, 0.172, 0.0116], ["N", 0.8391, 0.5067, 0.0124], ["N", 0.0058, 0.8342, 0.0142], ["N", 0.0059, 0.3334, 0.0125], ["Ga", 0.1678, 0.666, 0.0546], ["Ga", 0.3343, 0.0006, 0.054], ["Ga", 0.1696, 0.1698, 0.0544], ["Ga", 0.3335, 0.5004, 0.0538], ["Ga", 0.5001, 0.8332, 0.0542], ["Ga", 0.5003, 0.3321, 0.053], ["Ga", 0.667, 0.6674, 0.0544], ["Ga", 0.8306, 0.9997, 0.0542], ["Ga", 0.6681, 0.168, 0.0526], ["Ga", 0.8334, 0.5006, 0.0532], ["Ga", 0.0002, 0.8311, 0.055], ["Ga", 0.0008, 0.3329, 0.0533], ["N", 0.0, 0.5, 0.0674], ["N", 0.1667, 0.8333, 0.0674], ["N", 0.0, 0.0, 0.0674], ["N", 0.1667, 0.3333, 0.0674], ["N", 0.3333, 0.6667, 0.0674], ["N", 0.3333, 0.1667, 0.0674], ["N", 0.5, 0.5, 0.0674], ["N", 0.6667, 0.8333, 0.0674], ["N", 0.5, 0.0, 0.0674], ["N", 0.6667, 0.3333, 0.0674], ["N", 0.8333, 0.6667, 0.0674], ["N", 0.8333, 0.1667, 0.0674], ["Ga", 0.0, 0.5, 0.1081], ["Ga", 0.1667, 0.8333, 0.1081], ["Ga", 0.0, 0.0, 0.1081], ["Ga", 0.1667, 0.3333, 0.1081], ["Ga", 0.3333, 0.6667, 0.1081], ["Ga", 0.3333, 0.1667, 0.1081], ["Ga", 0.5, 0.5, 0.1081], ["Ga", 0.6667, 0.8333, 0.1081], ["Ga", 0.5, 0.0, 0.1081], ["Ga", 0.6667, 0.3333, 0.1081], ["Ga", 0.8333, 0.6667, 0.1081], ["Ga", 0.8333, 0.1667, 0.1081], ["N", 0.1667, 0.6667, 0.1215], ["N", 0.3333, 1.0, 0.1215], ["N", 0.1667, 0.1667, 0.1215], ["N", 0.3333, 0.5, 0.1215], ["N", 0.5, 0.8333, 0.1215], ["N", 0.5, 0.3333, 0.1215], ["N", 0.6667, 0.6667, 0.1215], ["N", 0.8333, 1.0, 0.1215], ["N", 0.6667, 0.1667, 0.1215], ["N", 0.8333, 0.5, 0.1215], ["N", 0.0, 0.8333, 0.1215], ["N", 1.0, 0.3333, 0.1215], ["Ga", 0.1667, 0.6667, 0.1622], ["Ga", 0.3333, 1.0, 0.1622], ["Ga", 0.1667, 0.1667, 0.1622], ["Ga", 0.3333, 0.5, 0.1622], ["Ga", 0.5, 0.8333, 0.1622], ["Ga", 0.5, 0.3333, 0.1622], ["Ga", 0.6667, 0.6667, 0.1622], ["Ga", 0.8333, 1.0, 0.1622], ["Ga", 0.6667, 0.1667, 0.1622], ["Ga", 0.8333, 0.5, 0.1622], ["Ga", 0.0, 0.8333, 0.1622], ["Ga", 1.0, 0.3333, 0.1622], ["N", 0.0, 0.5, 0.1755], ["N", 0.1667, 0.8333, 0.1755], ["N", 0.0, 0.0, 0.1755], ["N", 0.1667, 0.3333, 0.1755], ["N", 0.3333, 0.6667, 0.1755], ["N", 0.3333, 0.1667, 0.1755], ["N", 0.5, 0.5, 0.1755], ["N", 0.6667, 0.8333, 0.1755], ["N", 0.5, 0.0, 0.1755], ["N", 0.6667, 0.3333, 0.1755], ["N", 0.8333, 0.6667, 0.1755], ["N", 0.8333, 0.1667, 0.1755], ["Ga", 0.0, 0.5, 0.2163], ["Ga", 0.1667, 0.8333, 0.2163], ["Ga", 0.0, 0.0, 0.2163], ["Ga", 0.1667, 0.3333, 0.2163], ["Ga", 0.3333, 0.6667, 0.2163], ["Ga", 0.3333, 0.1667, 0.2163], ["Ga", 0.5, 0.5, 0.2163], ["Ga", 0.6667, 0.8333, 0.2163], ["Ga", 0.5, 0.0, 0.2163], ["Ga", 0.6667, 0.3333, 0.2163], ["Ga", 0.8333, 0.6667, 0.2163], ["Ga", 0.8333, 0.1667, 0.2163], ["N", 0.1667, 0.6667, 0.2296], ["N", 0.3333, 1.0, 0.2296], ["N", 0.1667, 0.1667, 0.2296], ["N", 0.3333, 0.5, 0.2296], ["N", 0.5, 0.8333, 0.2296], ["N", 0.5, 0.3333, 0.2296], ["N", 0.6667, 0.6667, 0.2296], ["N", 0.8333, 1.0, 0.2296], ["N", 0.6667, 0.1667, 0.2296], ["N", 0.8333, 0.5, 0.2296], ["N", 0.0, 0.8333, 0.2296], ["N", 1.0, 0.3333, 0.2296], ["H", 0.3333, 1.0, 0.2508], ["H", 0.1667, 0.1667, 0.2508], ["H", 0.3333, 0.5, 0.2508], ["H", 0.5, 0.8333, 0.2508], ["H", 0.6667, 0.6667, 0.2508], ["H", 0.6667, 0.1667, 0.2508], ["H", 0.8333, 0.5, 0.2508], ["H", 0.0, 0.8333, 0.2508], ["H", 1.0, 0.3333, 0.2508], ["O", 0.465, 0.1753, 0.9162], ["La", 0.9488, 0.8687, 0.6488], ["La", 0.8036, 0.3512, 0.8623], ["Si", 0.4962, 0.1514, 0.8832], ["La", 0.2417, 0.7651, 0.6437], ["O", 0.4926, 0.4906, 0.6241], ["O", 0.3414, 0.0285, 0.8712], ["N", 0.7994, 0.0103, 0.899], ["Si", 0.6262, 0.951, 0.8884], ["O", 0.6235, 0.2189, 0.756], ["O", 0.4457, 0.1417, 0.6658], ["La", 0.5546, 0.6998, 0.6469], ["O", 0.8685, 0.376, 0.9113], ["O", 0.1388, 0.2165, 0.9004], ["Si", 0.1032, 0.9272, 0.7089], ["La", 0.6772, 0.1718, 0.9351], ["La", 0.6271, 0.5645, 0.8679], ["O", 0.3573, 0.1634, 0.6199], ["O", 0.1769, 0.3178, 0.6231], ["Si", 0.6897, 0.51, 0.8008], ["O", 0.9194, 0.5747, 0.687], ["N", 0.3125, 0.4005, 0.778], ["O", 0.2835, 0.1206, 0.9608], ["N", 0.3394, 0.6846, 0.96], ["N", 0.9396, 0.9419, 0.781], ["La", 0.7711, 0.43, 0.7291], ["N", 0.9357, 0.8589, 0.7036], ["O", 0.6679, 0.6348, 0.9173], ["N", 0.3843, 0.4566, 0.8895], ["O", 0.1149, 0.844, 0.6215], ["N", 0.5355, 0.4806, 0.818], ["Si", 0.4897, 0.0941, 0.7729], ["N", 0.6428, 0.2831, 0.6255], ["La", 0.5149, 0.8118, 0.7498], ["N", 0.6216, 0.1057, 0.8831], ["N", 0.7343, 0.3959, 0.8133], ["O", 0.0451, 0.604, 0.7352], ["O", 0.5314, 0.0693, 0.8042], ["Si", 0.1819, 0.6638, 0.9518], ["Si", 0.7759, 0.8358, 0.708], ["La", 0.0474, 0.344, 0.9266], ["O", 0.7799, 0.9467, 0.7328], ["Si", 0.4861, 0.1355, 0.6331], ["La", 0.799, 0.2395, 0.7951], ["La", 0.1662, 0.1513, 0.7689], ["N", 0.7604, 0.7684, 0.6169], ["O", 0.0577, 0.4416, 0.8111], ["N", 0.496, 0.9793, 0.9618], ["O", 0.7043, 0.9749, 0.7821], ["Si", 0.4206, 0.519, 0.8024], ["N", 0.6367, 0.8104, 0.9589], ["O", 0.8054, 0.2772, 0.7011], ["Si", 0.2325, 0.3325, 0.8746], ["Si", 0.6602, 0.6695, 0.9503], ["O", 0.5485, 0.3593, 0.7099], ["O", 0.2005, 0.3389, 0.9598], ["O", 0.9334, 0.2254, 0.6519], ["La", 0.3631, 0.3127, 0.6559], ["O", 0.1929, 0.6615, 0.8487], ["O", 0.8651, 0.5994, 0.876], ["O", 0.1593, 0.6655, 0.9182], ["O", 0.1676, 0.5893, 0.6868], ["La", 0.9055, 0.9576, 0.932], ["Si", 0.9336, 0.8371, 0.8075], ["La", 0.276, 0.9596, 0.928], ["La", 0.1494, 0.4723, 0.7651], ["O", 0.0832, 0.836, 0.8079], ["N", 0.2104, 0.0728, 0.725], ["O", 0.3649, 0.1307, 0.7793], ["O", 0.1515, 0.7869, 0.964], ["O", 0.3682, 0.5192, 0.6776], ["N", 0.568, 0.8245, 0.862], ["Si", 0.1651, 0.5077, 0.8372], ["La", 0.935, 0.171, 0.7043], ["O", 0.8761, 0.1668, 0.9591], ["O", 0.7438, 0.8839, 0.6779], ["N", 0.1256, 0.4012, 0.8659], ["N", 0.9585, 0.1865, 0.7588], ["O", 0.9352, 0.8915, 0.8396], ["Si", 0.0462, 0.1896, 0.6393], ["La", 0.8456, 0.3803, 0.654], ["O", 0.8034, 0.6774, 0.8074], ["O", 0.6933, 0.3633, 0.9593], ["N", 0.8251, 0.7173, 0.9615], ["N", 0.5657, 0.3143, 0.8684], ["La", 0.4421, 0.1135, 0.7124], ["N", 0.4587, 0.9752, 0.6245], ["Si", 0.8495, 0.0122, 0.766], ["O", 0.155, 0.3671, 0.7129], ["La", 0.0753, 0.7981, 0.8618], ["O", 0.3439, 0.6097, 0.7269], ["O", 0.0446, 0.5176, 0.9625], ["O", 0.6433, 0.6906, 0.7172], ["La", 0.9507, 0.0957, 0.858], ["O", 0.3657, 0.677, 0.6223], ["La", 0.3874, 0.3377, 0.9326], ["Si", 0.0711, 0.6518, 0.7022], ["O", 0.5151, 0.6707, 0.786], ["N", 0.1691, 0.8282, 0.6964], ["O", 0.9761, 0.0541, 0.6186], ["La", 0.3502, 0.6596, 0.8871], ["O", 0.0238, 0.5378, 0.6251], ["N", 0.4987, 0.861, 0.9139], ["O", 0.0422, 0.8672, 0.9083], ["O", 0.3307, 0.5558, 0.8261], ["La", 0.4857, 0.4836, 0.739], ["La", 0.4282, 0.2282, 0.8286], ["La", 0.5107, 0.8476, 0.8195], ["O", 0.6705, 0.5053, 0.766], ["La", 0.1849, 0.8224, 0.7662], ["O", 0.5288, 0.5249, 0.9635], ["La", 0.8835, 0.5904, 0.926], ["Si", 0.4962, 0.8357, 0.9486], ["N", 0.4224, 0.9588, 0.75], ["Si", 0.2585, 0.5194, 0.6999], ["O", 0.2287, 0.234, 0.8483], ["O", 0.2836, 0.7058, 0.7788], ["O", 0.8241, 0.1694, 0.8364], ["O", 0.1072, 0.1392, 0.665]]}, "definitions": "The barrier for holes is the channel's valence edge less the insulator's, and that for electrons is the insulator's conduction edge less the channel's. By our own rule, the glass's valence edge passes over one filled level for every 20 anions, which in oxides usually puts it 0.2 to 0.7 eV under the highest, and with nitrogen can put it further. Its conduction edge passes over up to as many empty levels that are spread over fewer than ten atoms.", "run_times": ["r²SCAN and HSE06 on the channel's crystal (4 atoms): 11 s on 16 vCPUs (Intel Xeon).", "melt, quench and vibrations of the glass with PET-MAD, 6 runs (99 atoms): 1,996 to 2,167 s each on 4 vCPUs (AMD EPYC).", "r²SCAN relaxation of the glass in the DFT code, 6 runs (99 atoms): 148 to 774 s each on 16 vCPUs (AMD EPYC, Intel Xeon).", "levels of the glass in the DFT code, once with HSE06 and twice with dielectric-dependent PBE0, 6 runs (99 atoms): 191 to 621 s each on 16 vCPUs (AMD EPYC, Intel Xeon).", "melt and quench of the insulator on the channel with PET-MAD, 10 runs (287 atoms): 774 to 1,277 s each on 16 vCPUs (Intel Xeon).", "r²SCAN relaxation of the stack in the DFT code, 10 runs (377 atoms): 603 to 2,594 s each on 16 vCPUs (AMD EPYC, Intel Xeon)."]}